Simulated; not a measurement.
{"film": "Mo", "face": "Mo(110)", "precursor": "MoF6", "co_reactants": ["B2H6"], "about": "A calculated cycle of thermal atomic layer deposition (ALD), in growth on one face of the film itself, so it says nothing of nucleation on another material. Its values are calculated, and use a measurement only where they say so. The precursor and the process may never have been tried, and volatility wasn't calculated. * marks an adsorbed species, (g) a gas and (s) a solid. Formulas show which atoms are joined, and no multiple bonds.", "caveat": "In rev-vdW-DF2's tests of this slab with Cl, CO and an adatom, a finer k-mesh than the energies' moved an energy of adsorption by up to 0.03 eV (1.5%), a wider cell (where the site was the same) by 0.02 eV (0.8%), and more held layers by 0.02 eV (0.9%), where the percentages are of those energies' mean size.", "series": ["Thermal ALD on Mo(110) with B2H6, in which the metal's precursor changes", "Thermal ALD on Mo(110) from MoF6, in which the co-reactant changes", "Thermal ALD from MoF6 and B2H6, in which the film or its face changes"], "conditions": "MoF6 at 10 Pa for 2 s, then B2H6 at 100 Pa for 10 s, each followed by 5 s in vacuum. Single BH3 units are in equilibrium with larger molecules, which are taken to land as such units with no barrier.", "method": {"slab": "The slab was cut from the crystal at rev-vdW-DF2's lattice (a = 3.149 Å), and is 6.7 Å thick, with its lowest 50% of atoms held.", "dft": "Plane-wave PAW DFT in our DFT code. Each adsorbed fragment and each step was calculated alone on a slab about 11 to 14 Å wide. Learned potentials proposed poses and paths, and rev-vdW-DF2 gave the structures and the adsorbates' harmonic vibrations. r²SCAN+rVV10, optB88-vdW and RPBE are single points on those. optB88-vdW is close kin to rev-vdW-DF2, so their agreement shows little. RPBE has no dispersion, and can leave a molecule unbound on those structures, which acts as a false barrier to its landing, so its kinetics means little for bulky precursors.", "network": "The steps were listed by rule: the loss of each ligand, the scissions of small fragments, chosen transfers of H and of ligands, and the ways to volatile products. A step outside that list may be faster. A metal complex or silane that any of our cycles doses is taken only in the pose in which it lands, even where a step makes it on the face. Some have a form that is lower by 0.2 to about 2 eV, so such a step can be far too slow.", "rates": "Harmonic transition-state theory, on the adsorbates' own modes less a saddle's lowest, with those under 50 cm⁻¹ raised to that, and ideal gases with their full entropy. There's no tunnelling, and equivalent paths count once. Diffusion and a molecule's landing in its adsorbed state are assumed to have no barrier. An atom joins or leaves a solid, with no barrier, as a bare adatom. On a flat face a lone one usually lies well above the solid, so the last ligand may leave more easily at a real step or island. A metal atom can also do so with one of the face's O, as at a kink, and in a further run with one halogen. Either can give etching, which may or may not be real. Where DFT's layers of a compound film's own elements, or of Al or Zn, gather into islands, atoms also pass straight between those and the solids, which can speed etching as well as growth, though a step's values are a lone adatom's. Other atoms first have to leave theirs.", "simulation": "Our own mean-field rate equations, with 15 sites a nm² and nothing fitted to measurements, ran from the clean face for up to 100 cycles. Residues can go on building up for thousands, so even a growth that isn't marked as still changing may later fall, or stop. By-products never return, one with a metal, Si or B but no C or H leaves no faster than its vapour pressure in that functional allows (where it isn't also a reactant, and the calculated solids and 100 Pa of O2 can make it up; RPBE's is often many powers of ten above the others', and can give false etching), and the face keeps its structure. In a cycle, residues stay on top and block the face, and a solid that their chemical potentials favour is only noted. The precursor was also run by itself, on the steps that all its cycles on this face share, and once more with its metal's carbides, nitrides, oxides and phosphides free to grow and one atomic layer of the film within reach. Any carbon of its own can also become graphite, with no barrier, in a third such run, and in no other. In those three its own O, and its N except on a nitride, are crowded as its other fragments are. No other solid has a surface of its own, so the model can miss the growth of an oxide that ends a real window. The cycles ended sooner only where they repeated exactly, or were very slow to integrate. Any others are marked as still changing if their deposit varied by over 5% plus 0.005 atoms a nm² in the last 30, unless they swing. A swing's mean can depend on the time steps. Si or B that nothing takes up stays adsorbed, so its dose limits itself by assumption. Bare foreign adatoms that are under 1e-20 a site name no solid, unless the face also holds islands of them, or bare carbon chains.", "crowding": "A fragment's binding weakens as in DFT's layers of it, or of one with the same two or more atoms other than H, and steeply beyond the densest, which a small cell can make too sharp for a large ligand. Any other, and NH3, is raised by the layer's spreading pressure times its van der Waals footprint, and if it's volatile by at most its binding. Any attraction in DFT's layers is left out, unless single atoms gather into islands. A gas with a calculated vapour pressure counts as volatile above 1e-4 Pa, a sharp switch that can itself start or stop the growth. Only this cycle's own layers lend their curves, so another cycle on this face may crowd the same fragment differently. A molecule that may lie on top of the layer takes almost no room, so one that evaporates slowly can pile up past a layer. A metal complex's saddle is raised as its reactants are, and any other by the mean of its two sides. There are no hydrogen bonds between unlike species, so NH3 and H2O are hindered too much. In 5678 of our rev-vdW-DF2 calculations of a fragment or a saddle in a layer of another, made after this rule was chosen, the mean rise was 0.52 eV, and 0.80 eV by this rule, whose mean error was 0.50 eV (77% of the rises' mean size). 40% of those layers were of O, CO, Cl or F, and 75% on pure metals. A full layer can jam, since a step's products need their whole size in it, which can give a false lack of growth. Growth can be very sensitive to those sizes: making one residue 7% smaller cut one cycle's a hundredfold, and giving fragments that differ only in H their own sizes, in place of one, moved some onsets by over 200 K, in several functionals alike. The model also assumes that H crowds only H, that bare metal atoms crowd only each other, that a co-reactant's own O, N, halogen, Si, B, Al or Zn species crowd only each other (but for O beside a halide or oxide precursor), and that all the rest crowd each other. In DFT's layers those groups do crowd each other. The assumption stands in for a real layer's defects and for reactions on top of it, so the groups' amounts can add up to more than a real face holds. One further run has a single group. B with one or two H or halogens and no layer of its own is assumed to be crowded as B is, since by its footprint a full layer of B could never leave."}, "checks_against_measurements": ["This model missed our pass mark against published processes (70% of each outcome right, and temperatures within 50 K, better than guessing their median and 75% in order). So did an earlier version, whose cases guided its changes. It ran at its own doses, on flat faces, and is fitted to no case, but wasn't built blind to any. Growth counted, self-limited or not, at any temperature that the paper tried, unless one foreign solid stayed favoured. The figures are rev-vdW-DF2's. Its new cases are too few for a pass. Of 6 processes that grew the metal, it grew it in 3, but all of those are just old cases with one more dose. In 6 that grew an oxide or a nitride, it grew no metal, but nothing else either. For 7 precursors, its temperatures of decomposition were a mean 219 K from the published ones (42% of the absolute temperature; +162 K with its sign), or 120 K (23%; +40 K) if their carbon can become graphite, against 85 K for guessing their median. Many of the published ones are only upper bounds, and one is disputed. On the old cases, which are no test of the changes, it grew the metal in 19 of the 24 that did (RPBE in 4, and rev-vdW-DF2 in 2 if every adsorbate crowds every other), and wrongly in 3 of the 11 that didn't. It was off by 78 K (16%; +58 K) in 18 lowest reported temperatures of growth, against 47 K for guessing, and by 267 K (50%; +255 K) in 8 of decomposition, or 126 K (24%; +37 K) with graphite, against 86 K. Temperatures outside 50 to 650 °C count as those ends, and without graphite 9 of the 15 precursors didn't decompose below 650 °C. Most of the processes that grew the metal burn the ligands of Ru, Rh or Ir, and none confirms the model's growth from a chloride, or of a silicide or an aluminide.", "Against the tabulated enthalpies of 26 whole reactions of 12 precursors (halides, carbonyls and RuO₄), for each molecule of precursor, the mean absolute error was 1.57 eV (47% of the mean size) in rev-vdW-DF2, 1.59 (47%) in r²SCAN+rVV10, 1.94 (57%) in optB88-vdW and 1.76 (52%) in RPBE. Every one was too far uphill in every method, so the methods' spread doesn't show this error. VASP repeated three of them in all but RPBE, and was a further 0.05 to 0.36 eV uphill (2% to 13% of the error). In rev-vdW-DF2, 93 differences between them of over 0.3 eV (5.1 on average) were 15% off, and 95% had the right sign. So rev-vdW-DF2 missed our pass mark (0.5 eV and 15%). For 3 that burn two precursors' ligands, the mean absolute error was 5.53 eV (8.9% of the mean size) in rev-vdW-DF2, 4.46 (7.1%) in r²SCAN+rVV10, 5.67 (9.1%) in optB88-vdW and 4.88 (7.8%) in RPBE. So rev-vdW-DF2 missed our pass mark (the same).", "Against 15 barriers of small molecules on Ru, Rh, Ir and NiAl, derived from measurements (three are those of functionals that match molecular beams, one of them RPBE), the mean absolute error was 0.41 eV (46% of the mean size) in rev-vdW-DF2, 0.50 (55%) in r²SCAN+rVV10, 0.35 (39%) in optB88-vdW and 0.16 (18%) in RPBE. On average rev-vdW-DF2 put the 7 from the gas 0.56 eV (77%) too low, the 5 splittings on the surface 0.29 eV (31%) too low and the 3 recombinations 0.28 eV (22%) too high. In rev-vdW-DF2, 29 differences between them of over 0.2 eV (0.87 on average) were 58% off, and 86% had the right sign. So rev-vdW-DF2 missed our pass mark (0.2 eV and 25%, with differences under 50% off and 85% right in sign). RPBE met it. Trends between faces are barely tested. No measured case had a halogen, a precursor or a large ligand, or was on Mo or a silicide.", "Against 9 binding energies of H, O and small molecules on Ru, Rh and Ir, derived from measurements, the mean absolute error was 0.33 eV (29% of the mean size) in rev-vdW-DF2, 0.49 (43%) in r²SCAN+rVV10, 0.33 (29%) in optB88-vdW and 0.29 (25%) in RPBE. In rev-vdW-DF2, all of them were too strong. RPBE's error is mostly that of NH₃ and two alkanes, which it binds too weakly or not at all. In rev-vdW-DF2, 7 differences between them of over 0.2 eV (0.61 on average) were 25% off, and 100% had the right sign. So rev-vdW-DF2 missed our pass mark (0.2 eV and 25%, with differences under 50% off and 85% right in sign). Trends between faces are barely tested. No measured case had a halogen, a precursor or a large ligand, or was on Mo or a compound."], "this_network": {"fragments": 22, "steps": {"with a saddle": 24, "with an estimated top": 2, "dropped, since a fragment of theirs falls apart by itself": 1, "left out for want of a value": 1}, "layers": 4, "left_out": ["MoF6* + H* → MoF5* + HF*"]}, "how_steps_are_given": "Each functional's list is the reaction energy and the barrier (electronic, in eV), and log10 of the rate constant per second at 200, 300 and 400 °C. All are for the bare face, and count from reactants that lie apart, so crowding changes them. A rate is the constant times each reactant's coverage, and a landing's is for one site at its dose's pressure. The bonds and the prefactor are rev-vdW-DF2's, and the prefactor goes with the electronic barrier at 300 °C. The lists of fastest steps rank only scissions, chosen transfers and desorption, and not additions or most other reverse steps, which may be faster.", "cycle": {"simulation": "rev-vdW-DF2's at 325 °C", "outcome": "self-limited growth", "its last cycle's balance for each Mo atom, to two figures, without traces but with side reactions, which an endless supply of gas can make huge": "1.7 MoF6(g) + 0.92 B2H6(g) + 0.48 BH3(g) → Mo(s) + 0.71 MoF5(g) + 2.1 BF3(g) + 0.21 BHF2(g) + 3.4 H2(g)", "doubt": "For its gases to leave at 325 °C, the model's crowding has to weaken their binding: MoF5's by at least 1.6 eV. On a real face they may stay, or react in another way.", "route": "One closed route along that cycle's net flows, for one unit of Mo. Others run beside it, so its net reaction needn't be the balance.", "net": {"reaction": "MoF6(g) + B2H6(g) → Mo(s) + 2 BF3(g) + 3 H2(g)", "electronic energy, and free energy at 200, 300 and 400 °C with each gas at 1 bar, in eV": {"rev-vdW-DF2": [-4.82, -6.89, -7.26, -7.63], "r²SCAN+rVV10": [-4.89, -6.96, -7.33, -7.7], "optB88-vdW": [-4.65, -6.72, -7.09, -7.46], "RPBE": [-4.52, -6.59, -6.96, -7.32]}, "agreement": "The functionals agree on the sign at 300 °C, where they differ by up to 0.37 eV, or 5% of its mean size.", "by_other_methods": {"about": "Enthalpy at 298 K, partly from measurement. The gases and the solid's free atoms are in each method, in Gaussians, with rev-vdW-DF2's vibrations. The atoms condense by their elements' measured enthalpies of sublimation (CRC Handbook, 2000), and a compound forms from its elements in rev-vdW-DF2. It has no spin–orbit coupling, whose lowering of a heavy atom would put deposition further downhill. No rate or simulation uses it. Against the tabulated enthalpies of 12 reductions of gaseous halides and oxides by H₂, the mean absolute error was 0.46 eV (20% of the mean size) in ωB97M-V, 0.55 (23%) in ωB97M(2) and 0.35 (15%) in CCSD(T). So ωB97M-V missed our pass mark (0.5 eV and 15%). On the 26 reactions by which the slabs' methods were checked, the mean absolute error was 0.72 eV (21% of the mean size) in ωB97M-V, 0.85 (25%) in ωB97M(2) and 0.32 (9.4%) in CCSD(T). On the 3 that burn ligands, the mean absolute error was 1.68 eV (2.7% of the mean size) in ωB97M-V, 1.68 (2.7%) in ωB97M(2) and 0.32 (2.1%) in CCSD(T) (on the 1 that gave a value). No scored case had Rh or Ir.", "enthalpy_at_25_°C_eV": {"CCSD(T)": -7.82, "ωB97M-V": -7.38, "ωB97M(2)": -6.88}}}, "doses": [{"dose": "MoF6", "sum": "MoF6(g) + 2 B* → Mo(s) + 2 BF3(g)", "steps": [{"step": "MoF6(g) → MoF6*", "rev-vdW-DF2": [-2.59, 0.0, 3.7, 3.7, 3.7], "r²SCAN+rVV10": [-3.37, 0.0, 3.7, 3.7, 3.7], "optB88-vdW": [-2.81, 0.0, 3.7, 3.7, 3.7], "RPBE": [-1.46, 0.0, 3.7, 3.7, 3.7]}, {"step": "MoF6* → MoF5* + F*", "rev-vdW-DF2": [-1.88, 6.2, 7.4, 8.3], "r²SCAN+rVV10": [-1.93, 0.56, 7.2, 8.2, 9.0], "optB88-vdW": [-1.82, 0.61, 6.7, 7.8, 8.6], "RPBE": [-1.62, 0.3, 10.0, 10.5, 10.9], "bonds_at_the_saddle": "Mo–F 3.35 Å", "log10_prefactor": 13.1}, {"step": "MoF5* → MoF4* + F*, with no saddle by assumption", "note": "Many starts of MoF5* fell apart as they relaxed on the learned potential PET-MAD, so the simulation lets it split and rejoin with no saddle, beside any path that has one. DFT didn't test that.", "reaction_energy_eV": {"rev-vdW-DF2": -0.63, "r²SCAN+rVV10": -0.6, "optB88-vdW": -0.64, "RPBE": -0.44}}, {"step": "MoF4* → MoF3* + F*", "rev-vdW-DF2": [-0.1, 0.51, 7.5, 8.5, 9.1], "r²SCAN+rVV10": [-0.07, 0.53, 7.3, 8.3, 9.0], "optB88-vdW": [-0.1, 0.49, 7.7, 8.6, 9.3], "RPBE": [-0.23, 0.56, 7.0, 8.0, 8.7], "bonds_at_the_saddle": "Mo–F 2.97 Å", "log10_prefactor": 12.9}, {"step": "MoF3* → MoF2* + F*", "rev-vdW-DF2": [-0.44, 0.35, 9.0, 9.7, 10.1], "r²SCAN+rVV10": [-0.51, 0.34, 9.2, 9.8, 10.2], "optB88-vdW": [-0.47, 0.33, 9.2, 9.8, 10.3], "RPBE": [-0.25, 0.53, 7.1, 8.1, 8.8], "bonds_at_the_saddle": "Mo–F 2.26 Å", "log10_prefactor": 12.8}, {"step": "MoF2* → MoF* + F*", "rev-vdW-DF2": [0.3, 0.93, 4.0, 5.7, 6.9], "r²SCAN+rVV10": [0.25, 0.94, 3.9, 5.6, 6.8], "optB88-vdW": [0.3, 0.93, 4.0, 5.7, 7.0], "RPBE": [0.15, 0.79, 5.5, 6.9, 8.0], "bonds_at_the_saddle": "Mo–F 2.29 Å", "log10_prefactor": 13.9}, {"step": "MoF* → Mo* + F*", "rev-vdW-DF2": [0.16, 0.58, 6.5, 7.6, 8.3], "r²SCAN+rVV10": [0.12, 0.62, 6.1, 7.2, 8.0], "optB88-vdW": [0.13, 0.55, 6.8, 7.8, 8.5], "RPBE": [0.41, 0.72, 5.0, 6.3, 7.3], "bonds_at_the_saddle": "Mo–F 2.80 Å", "log10_prefactor": 12.7}, {"step": "B* + F* → BF*", "times": "2", "rev-vdW-DF2": [-0.37, 1.07, 1.6, 3.5, 4.9], "r²SCAN+rVV10": [-0.2, 1.28, -0.7, 1.7, 3.4], "optB88-vdW": [-0.35, 1.09, 1.3, 3.4, 4.8], "RPBE": [-0.55, 0.99, 2.5, 4.3, 5.6], "bonds_at_the_saddle": "B–F 2.02 Å", "log10_prefactor": 13.0}, {"step": "BF* + F* → BF2*", "times": "2", "rev-vdW-DF2": [0.52, 0.8, 4.3, 5.8, 6.8], "r²SCAN+rVV10": [0.61, 0.89, 3.3, 4.9, 6.1], "optB88-vdW": [0.51, 0.8, 4.3, 5.7, 6.8], "RPBE": [0.43, 0.83, 4.0, 5.5, 6.6], "bonds_at_the_saddle": "F–B 1.86 Å", "log10_prefactor": 12.8}, {"step": "BF2* + F* → BF3*", "times": "2", "rev-vdW-DF2": [-0.1, 0.27, 9.0, 9.5, 9.8], "r²SCAN+rVV10": [-0.11, 0.28, 8.9, 9.4, 9.8], "optB88-vdW": [-0.06, 0.29, 8.8, 9.3, 9.7], "RPBE": [-0.06, 0.34, 8.3, 8.9, 9.4], "bonds_at_the_saddle": "B–F 1.83 Å", "log10_prefactor": 11.9}, {"step": "BF3* → BF3(g)", "times": "2", "rev-vdW-DF2": [9.7, 10.8, 11.5], "r²SCAN+rVV10": [0.89, 0.89, 7.1, 8.7, 9.7], "optB88-vdW": [0.66, 0.66, 9.5, 10.7, 11.4], "RPBE": [-0.05, 0.0, 13.0, 13.1, 13.1], "log10_prefactor": 16.5}, {"step": "Mo* → Mo(s)", "reaction_energy_eV": {"rev-vdW-DF2": -1.12, "r²SCAN+rVV10": -1.18, "optB88-vdW": -1.03, "RPBE": -0.99}}]}, {"dose": "B2H6", "sum": "B2H6(g) → 3 H2(g) + 2 B*", "steps": [{"step": "B2H6(g) → 2 BH3*", "rev-vdW-DF2": [-3.9, 0.0, 5.2, 5.1, 5.1], "r²SCAN+rVV10": [-4.21, 0.0, 5.2, 5.1, 5.1], "optB88-vdW": [-3.69, 0.0, 5.2, 5.1, 5.1], "RPBE": [-2.94, 0.0, 5.2, 5.1, 5.1]}, {"step": "BH3* → BH2* + H*", "times": "2", "rev-vdW-DF2": [-0.2, 0.4, 10.1, 10.7, 11.2], "r²SCAN+rVV10": [-0.29, 0.36, 10.5, 11.1, 11.5], "optB88-vdW": [-0.17, 0.42, 9.8, 10.5, 11.0], "RPBE": [-0.19, 0.35, 10.6, 11.1, 11.5], "bonds_at_the_saddle": "B–H 1.78 Å", "log10_prefactor": 14.2}, {"step": "BH2* → BH* + H*", "times": "2", "rev-vdW-DF2": [0.1, 0.41, 9.3, 10.0, 10.5], "r²SCAN+rVV10": [0.04, 0.4, 9.4, 10.1, 10.5], "optB88-vdW": [0.12, 0.42, 9.2, 9.9, 10.4], "RPBE": [0.12, 0.38, 9.6, 10.3, 10.7], "bonds_at_the_saddle": "B–H 1.79 Å", "log10_prefactor": 13.6}, {"step": "BH* → B* + H*", "times": "2", "rev-vdW-DF2": [-0.02, 0.42, 8.9, 9.6, 10.1], "r²SCAN+rVV10": [-0.08, 0.39, 9.2, 9.9, 10.3], "optB88-vdW": [0.0, 0.47, 8.4, 9.2, 9.7], "RPBE": [0.01, 0.44, 8.7, 9.4, 9.9], "bonds_at_the_saddle": "B–H 1.79 Å", "log10_prefactor": 13.3}, {"step": "2 H* → H2*, with no saddle by assumption", "times": "3", "note": "Many starts of H2* fell apart as they relaxed on the learned potential PET-MAD, so the simulation lets it split and rejoin with no saddle, beside any path that has one. DFT didn't test that.", "reaction_energy_eV": {"rev-vdW-DF2": 1.01, "r²SCAN+rVV10": 1.13, "optB88-vdW": 0.99, "RPBE": 0.95}}, {"step": "H2* → H2(g)", "times": "3", "rev-vdW-DF2": [0.4, 0.4, 10.5, 11.1, 11.6], "r²SCAN+rVV10": [0.49, 0.49, 9.5, 10.3, 10.9], "optB88-vdW": [0.35, 0.35, 11.0, 11.6, 11.9], "RPBE": [0.21, 0.21, 12.6, 12.8, 13.0], "log10_prefactor": 14.7}]}]}, "competing_reactions": {"fastest_steps_of_each_reactant_and_ligand": {"MoF6*": [{"step": "MoF6* + BH2* → MoF5* + BH2F*", "note": "Its top isn't a converged saddle, but is held where a learned potential's was. In DFT further bonds parted beyond its top.", "rev-vdW-DF2": [-1.61, 0.2, 10.8, 11.2, 11.5], "r²SCAN+rVV10": [-1.52, 0.15, 11.4, 11.6, 11.8], "optB88-vdW": [-1.52, 0.15, 11.4, 11.7, 11.8], "RPBE": [-1.43, 0.0, 13.0, 13.1, 13.0], "log10_prefactor": 13.0}, {"step": "MoF6* → MoF5* + F*", "values": "as above"}, {"step": "MoF6* + B* → MoF5* + BF*", "note": "In DFT further bonds parted beyond its top.", "rev-vdW-DF2": [-2.25, 0.9, 4.0, 5.7, 6.8], "r²SCAN+rVV10": [-2.12, 1.13, 1.5, 3.6, 5.1], "optB88-vdW": [-2.16, 0.89, 4.1, 5.7, 6.9], "RPBE": [-2.17, 0.62, 6.9, 8.1, 8.9], "bonds_at_the_saddle": "Mo–F 1.95 Å, F–B 2.13 Å", "log10_prefactor": 13.5}, {"step": "MoF6* → MoF6(g)", "rev-vdW-DF2": [2.59, 2.59, -11.7, -7.1, -3.8], "r²SCAN+rVV10": [3.37, 3.37, -20.0, -13.9, -9.7], "optB88-vdW": [2.81, 2.81, -14.0, -8.9, -5.4], "RPBE": [1.46, 1.46, 0.3, 2.9, 4.6], "log10_prefactor": 15.7}], "BH3*": [{"step": "BH3* → BH2* + H*", "values": "as above"}, {"step": "BH3* + F* → BH2* + HF*", "rev-vdW-DF2": [1.48, 1.75, -3.2, -0.1, 2.1], "r²SCAN+rVV10": [1.59, 1.88, -4.5, -1.2, 1.1], "optB88-vdW": [1.56, 1.84, -4.1, -0.9, 1.4], "RPBE": [1.27, 1.61, -1.7, 1.2, 3.1], "bonds_at_the_saddle": "B–H 1.82 Å, H–F 1.23 Å", "log10_prefactor": 15.3}, {"step": "BH3* → BH3(g)", "rev-vdW-DF2": [2.97, 2.97, -14.5, -9.0, -5.2], "r²SCAN+rVV10": [3.18, 3.18, -16.7, -10.9, -6.8], "optB88-vdW": [2.81, 2.81, -12.8, -7.6, -4.0], "RPBE": [2.44, 2.44, -8.8, -4.4, -1.3], "log10_prefactor": 17.1}]}, "the_precursor_alone": {"about": "One dose and purge of the precursor on the clean face at 400 °C, in rev-vdW-DF2's simulation.", "gases_given_off_less_taken_up_per_nm2": {"MoF6(g)": -2.5, "MoF5(g)": 0.13, "MoF4(g)": 0.0062}, "left_on_each_nm2": {"F*": 14}, "one_of_its_routes": "MoF6(g) → Mo(s) + 6 F*", "steps": [{"step": "MoF6(g) → MoF6*", "values": "as above"}, {"step": "MoF6* → MoF5* + F*", "values": "as above"}, {"step": "MoF5* → MoF4* + F*, with no saddle by assumption", "values": "as above"}, {"step": "MoF4* → MoF3* + F*", "values": "as above"}, {"step": "MoF3* → MoF2* + F*", "values": "as above"}, {"step": "MoF2* → MoF* + F*", "values": "as above"}, {"step": "MoF* → Mo* + F*", "values": "as above"}, {"step": "Mo* → Mo(s)", "values": "as above"}]}, "by_thermodynamics": {"about": "Each reactant's most favourable overall reaction by itself or with the film, whatever its rate, among the calculated solids and this network's gases, by rev-vdW-DF2's free energy at 300 °C.", "MoF6": "none", "B2H6": {"reaction": "2 Mo(s) + B2H6(g) → 2 MoB(s) + 3 H2(g)", "electronic energy, and free energy at 200, 300 and 400 °C with each gas at 1 bar, in eV": {"rev-vdW-DF2": [-2.15, -3.48, -3.68, -3.89], "r²SCAN+rVV10": [-2.09, -3.41, -3.61, -3.82], "optB88-vdW": [-1.77, -3.1, -3.3, -3.51], "RPBE": [-1.76, -3.09, -3.29, -3.5]}, "agreement": "The functionals agree on the sign at 300 °C, where they differ by up to 0.39 eV, or 11% of its mean size."}}, "decomposition_in_the_gas": {"method": "Single points in Gaussian bases in our DFT code, on PBE0-D3(BJ) structures, for the single steps that a search with the learned potential OrbMol-v2 found likeliest. Saddles have transition-state theory's rates, and bonds that break without one a ceiling, from rejoining at every collision. The rates are for 10 Pa of the vapour in 100 Pa of N2, and are forward ones alone, so less is lost where the products rejoin. Surfaces, chains and routes of several steps aren't counted, and can be far faster. Against 5 measured rates of silanes' and aluminium alkyls' eliminations at high pressure, the rates were off by a mean factor of 18.1 in ωB97M-V, 19.8 in PBE0-D3(BJ) and 86.0 in r²SCAN-D4. As free-energy barriers, in ωB97M-V, 8 differences between them of over 0.2 eV (0.68 on average) were 29% off, and 100% had the right sign. So ωB97M-V missed our pass mark (tenfold, with differences under 50% off and 85% right in sign). No transition metal's rate was checked, nor the slowing at low pressure. These rates aren't in the simulation.", "MoF6": {"fastest_at_400_°C": "MoF6 → MoF5 + F", "log10 of a ceiling on the calculated channels' forward rate per second at 200, 300 and 400 °C": {"ωB97M-V": [-19.4, -12.8, -8.2], "PBE0-D3(BJ)": [-20.0, -13.2, -8.6], "r²SCAN-D4": [-26.0, -18.2, -12.8], "ωB97M(2)": [-21.4, -14.5, -9.6], "CCSD(T)": [-19.9, -13.2, -8.6]}}, "B2H6": {"fastest_at_400_°C": "BH3 → BH + H2", "doubts": ["These are the rates of the route through single BH3 alone, and neither the vapour's rate nor a ceiling on it: at 300 °C it's mostly oligomers, which may decompose far faster by themselves.", "The splitting of B2H6 isn't counted as decomposition. In ωB97M-V, under 0.1% of the formula units in 10 Pa are single BH3 at 100 °C, and 12.3% at 400 °C. The total lacks their reactions with each other, and the oligomers' own channels."], "log10 of the calculated channels' forward rate per second at 200, 300 and 400 °C": {"ωB97M-V": [-31.9, -23.5, -17.6], "PBE0-D3(BJ)": [-34.6, -25.7, -19.4], "r²SCAN-D4": [-33.9, -25.1, -19.0], "ωB97M(2)": [-32.9, -24.3, -18.2], "CCSD(T)": [-30.6, -22.4, -16.6]}}}}, "simulated_growth": {"about": "Simulated every 25 °C. Growth is the metal's atoms a nm² in the last cycle, and counts from 0.15. It's unlimited, as in chemical vapour deposition, if it's over 30 or if a dose of the precursor by itself still deposits over a quarter as much after 200 to 1,900 s of it, on the shared steps, which lack any traps or routes that this cycle's add. That deposit may then still be changing, by tenfold or more. What one reactant deposits otherwise is named at about that share, and etching is a net loss of the metal. Such rates assume an endless supply of gas. Self-limited growth needn't be saturated, since the cycle may clear the residues that stop a reactant by itself. A window is where growth is self-limited, the metal's share of the deposit is within 9 at.% of the film's, the precursor doesn't go on depositing with its residues, and no foreign solid is named. One is named only if it's favoured at the end of every dose (in unlimited growth, of the precursor's), among the elements and the incomplete set of compounds, nearly all binary, that were calculated. The face also has to hold over one atom a nm² of each of its foreign elements, even if only in whole ligands, so a solid may be favoured within a window too. Of several, the one that gains most for each of its atoms is named, though another may be more stable. All four functionals put every checked deposition from a halide, a carbonyl or RuO4 too far uphill, by about half of its enthalpy's mean size, so a lack of growth, or etching, may be false even where they agree.", "doubt": "MoF4 or MoF5 leaves as fast as its vapour pressure in the model allows at 50 to 75 and 200 °C in r²SCAN+rVV10. That rate is an upper bound, and the pressure can be several powers of ten off, so any etching, onset or end of growth there is unsure. Whether rev-vdW-DF2 has a window rests on which adsorbates are assumed to crowd each other.", "rev-vdW-DF2": {"outcomes": {"50 °C": "no growth of Mo, with solid MoB favoured", "75 to 125 °C": "self-limited growth, with solid MoB favoured", "150 to 175 °C": "no growth of Mo, with solid MoB favoured", "200 to 225 °C": "self-limited growth, with solid MoB favoured", "250 to 650 °C": "self-limited growth"}, "°C": [100, 150, 200, 250, 300, 350, 400], "Mo in a cycle": [1.2, 0.0056, 0.15, 3.9, 11, 14, 14], "Mo from the precursor alone": [0, 0, 0, 0, 0, 0, 0], "at_50_°C_where_the_cycles_give_no_growth": {"left_on_each_nm2": {"B*": 23, "H*": 14, "F*": 3.4, "MoF5*": 3.1}, "most_limiting_step": "B* + H* → BH*, in the dose and purge of MoF6. Its barrier on the bare face is 0.43 eV. Made ten times faster both ways, it raises the growth a few cycles later from 3e-07 to 0.016, the most of 7 tried that pile up no residue. Over the last 20 of 200 more cycles the mean growth is 0.11 with that haste, and 3.2e-07 without."}}, "r²SCAN+rVV10": {"outcomes": {"50 °C": "self-limited growth, with solid MoB favoured", "75 °C": "self-limited growth", "100 to 125 °C": "no growth of Mo, with solid MoB2 favoured", "150 to 225 °C": "no growth of Mo, with solid MoB favoured", "250 to 275 °C": "no growth of Mo", "300 to 650 °C": "self-limited growth"}, "°C": [100, 150, 200, 250, 300, 350, 400], "Mo in a cycle": [0, 0, 0, 0, 0.57, 1.8, 2.3], "Mo from the precursor alone": [0, 0, 0, 0, 0, 0, 0]}, "optB88-vdW": {"outcomes": {"50 °C": "no growth of Mo, with solid MoB2 favoured", "75 °C": "self-limited growth, with solid MoB favoured", "100 to 125 °C": "self-limited growth", "150 to 200 °C": "no growth of Mo, with solid MoB favoured", "225 °C": "no growth of Mo", "250 to 650 °C": "self-limited growth"}, "°C": [100, 150, 200, 250, 300, 350, 400], "Mo in a cycle": [7.5, 0, 0, 0.25, 3.0, 8.8, 12], "Mo from the precursor alone": [0, 0, 0, 0, 0, 0, 0], "at_50_°C_where_the_cycles_give_no_growth": {"left_on_each_nm2": {"B*": 24, "F*": 14, "H*": 14}}}, "RPBE": {"outcomes": {"50 to 100 °C": "no growth of Mo, with solid MoB2 favoured", "125 to 200 °C": "no growth of Mo, with solid MoB favoured", "225 °C": "self-limited growth, with solid MoB favoured", "250 to 425 °C": "self-limited growth", "450 to 650 °C": "etching"}, "°C": [100, 150, 200, 250, 300, 350, 400], "Mo in a cycle": [0, 0, 0.12, 0.8, 2.2, 4.2, 8.6], "Mo from the precursor alone": [0, 0, 0, 0, 0, 0, 0], "at_200_°C_where_the_cycles_give_no_growth": {"left_on_each_nm2": {"B*": 24, "F*": 7.1}, "most_limiting_step": "MoF* → Mo* + F*, in the dose and purge of MoF6. Its barrier on the bare face is 0.72 eV. Made ten times faster both ways, it raises the growth a few cycles later from 0.12 to 0.56, the most of 18 tried that pile up no residue. Over the last 20 of 200 more cycles the mean growth is 0.56 with that haste, and 0.12 without. It makes a bare adatom, which real growth may not need."}}, "rev-vdW-DF2, if every adsorbate crowds every other": {"50 to 75 °C": "no growth of Mo, with solid MoB2 favoured", "100 to 225 °C": "no growth of Mo, with solid MoB favoured", "250 to 525 °C": "no growth of Mo, with solid MoB2 favoured", "550 to 625 °C": "self-limited growth", "650 °C": "no growth of Mo, with solid MoB2 favoured"}, "rev-vdW-DF2, if a metal atom can join or leave the film with one halogen, as at a kink": {"50 °C": "no growth of Mo, with solid MoB favoured", "75 to 100 °C": "self-limited growth, with solid MoB favoured", "125 °C": "no growth of Mo, with solid MoB2 favoured", "150 to 175 °C": "no growth of Mo, with solid MoB favoured", "200 to 225 °C": "self-limited growth, with solid MoB favoured", "250 to 575 °C": "self-limited growth", "600 to 650 °C": "etching"}}, "one_simulated_cycle": {"about": "Cycle 3 of rev-vdW-DF2's simulation at 325 °C, on each nm². Only the largest amounts are given.", "doses": [{"dose": "MoF6", "gases_given_off_less_taken_up": {"BF3(g)": 24, "MoF6(g)": -22, "MoF5(g)": 9.1, "MoF4(g)": 0.38}, "left_after_its_purge": {"F*": 14}}, {"dose": "B2H6", "gases_given_off_less_taken_up": {"H2(g)": 43, "B2H6(g)": -12, "BH3(g)": -6.2, "BF3(g)": 2.9, "BHF2(g)": 2.8, "BH2F(g)": 0.085}, "left_after_its_purge": {"B*": 24, "F*": 0.056}}]}, "simulated_window_up_to_400_°C": {"rev-vdW-DF2": "250 to 400 °C", "r²SCAN+rVV10": "75 and 300 to 400 °C", "optB88-vdW": "100 to 125 and 250 to 400 °C", "RPBE": "250 to 400 °C", "agreement": "All have one, and share 300 to 400 °C.", "rev-vdW-DF2, if every adsorbate crowds every other": "none", "rev-vdW-DF2, if the steps whose tops weren't found have no barrier": "250 to 400 °C", "rev-vdW-DF2, if a metal atom can join or leave the film with one halogen, as at a kink": "250 to 400 °C", "caveat": "Within rev-vdW-DF2's window, a long dose of the precursor by itself favours solid MoF3. It might go on decomposing on that solid, which the model can't show, so a real window may end far lower.", "solids_within_a_cycle": "At 325 °C rev-vdW-DF2 favours solid MoF3 after MoF6, by 0.06 eV an atom; and B after B2H6, by 2.30 eV an atom. The model keeps such atoms on top, for another dose to remove, so a real film may be less pure, or that solid.", "self-limited growth, without the window's other conditions": {"rev-vdW-DF2": "75 to 125 and 200 to 400 °C", "r²SCAN+rVV10": "50 to 75 and 300 to 400 °C", "optB88-vdW": "75 to 125 and 250 to 400 °C", "RPBE": "225 to 400 °C"}}}